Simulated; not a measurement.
{"formula": "MgZn2O3", "space_group": "Imm2", "property": "Pockels effect", "method": {"name": "r²SCAN perturbation theory for χ⁽²⁾, the Raman tensors, the Born charges and the vibrations at Γ, in a clamped cell at 0 K and at low optical frequency", "program": "The DFT code, with our own scripts for combining those by Veithen, Gonze and Ghosez's formula", "known_error": "In our tests on ten bulk crystals with gaps over 1.5 eV in r²SCAN, a main entry was typically 16% from the measured one and 0.6 to 1.3 times it, but three or four times off against films of AlN and GaN, and other entries were rougher."}, "notes": ["r is in Voigt's notation, with x, y and z along a, b and c. Symmetry gives the entries that aren't listed, and all change sign in the inverted crystal.", "Each largest value is over all polarisations of the light and directions of the field. The field's sense, which isn't given, is the one that makes r positive, and its parts' signs follow that.", "A field E changes the refractive index n by −n³rE/2.", "r²SCAN can make the gap of an oxide of Zn far too narrow and the electrons' response too large, as in our tests it made ZnO's d₃₃ three times what Zu et al. (arXiv:2304.14532) measured.", "The remaining notes are on the crystal's structure and ground state.", "The gap of an oxide of Zn, Cd, In or tetravalent Sn in r²SCAN is often half the real one."], "values": {"largest_r_pm_per_V": 2.46, "largest_n3r_pm_per_V": 17.3, "largest_n3r_over_the_permittivity_along_the_field_pm_per_V": 2.31, "of_the_largest_r": {"light_polarised": "at θ = 55° from z and φ = 90° from x", "field": "at θ = 55° from z and φ = 90° from x", "electrons_part_pm_per_V": 1.75, "ions_part_pm_per_V": 0.71, "clamped_permittivity_along_the_field": 7.51, "vibrations_that_give_most": [{"frequency_cm-1": 445, "part_pm_per_V": 0.47, "kinetic_energy": "72% on O and 22% on Mg"}, {"frequency_cm-1": 443, "part_pm_per_V": 0.21, "kinetic_energy": "71% on O and 23% on Mg"}]}, "r_pm_per_V": {"r42": -2.15, "r51": 2.14, "r23": -2.14, "r13": 1.87, "r33": 0.09}, "electrons_parts_pm_per_V": {"r42": -1.54, "r51": 1.65, "r23": -1.53, "r13": 1.61, "r33": 0.11}, "ions_parts_pm_per_V": {"r42": -0.61, "r51": 0.5, "r23": -0.61, "r13": 0.26, "r33": -0.01}, "refractive_indices_for_light_polarised": {"along a": 1.935, "along b": 1.919, "along c": 1.914}}, "structure": {"cell": {"a": 3.231, "b": 9.662, "c": 4.536}, "sites": [["Mg", "2a", 0, 0, 0], ["Zn", "4d", 0, 0.3333, 0.9961], ["O", "2b", 0, 0.5, 0.7443], ["O", "4d", 0, 0.1656, 0.7481]], "relaxed_in": "r²SCAN", "starting_structure": "a calculated one from the Alexandria database"}, "ground_state": {"method": "r²SCAN", "program": "dft", "energy_above_hull_meV_per_atom": 47, "magnetic_order": "none"}, "notes_on_the_results": {"notes": ["The electrons' response keeps r²SCAN's own gap, which is about 2.0 eV on its k-mesh, though a mesh can miss the band edges. The cell is clamped, as above its acoustic resonances, so the part that a piezoelectric strain adds is left out.", "The product n³r is largest for about the same light and field as r.", "The ratio of n³r to the clamped permittivity along the field is largest for about the same light and field as r."]}, "run_times": {"this_property": ["r²SCAN DFPT Raman tensors and χ⁽²⁾ with their ground state (6 atoms, 7×7×7 k-mesh, 11×11×11 k-mesh for the density and further k-points of its own for the field's response): 68 s on 16 vCPUs (AMD EPYC).", "r²SCAN DFPT Γ-point phonons, permittivity and Born charges with their ground state (6 atoms, 192 k-points, further k-points of its own for the field's response): 48 s on 4 vCPUs (Intel Xeon 6975P-C).", "Together these used 21 vCPU-minutes."]}}